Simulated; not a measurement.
{"formula": "SrPt6B4", "space_group": "P-3m1", "property": "orbital make-up of the electronic states", "method": {"name": "r²SCAN, with Löwdin's projections of the states", "program": "our DFT code", "known_error": "In our tests on 61 crystals, our DFT code and VASP agreed within 0.05 eV on a centre and 1 point on a share nine times in ten, but another choice of orbitals often changes a share by 10 to 60% of itself, and typically moves a centre by 0.1 eV, or by 0.3 for an early metal's d and 0.7 for a metal's p."}, "notes": ["Our DFT code projects the states on free atoms' orbitals, made orthogonal by Löwdin's method, and our own script averages over energy, so counts and shares are approximate.", "A shell's centre is the mean energy of the middle 80% of its filled states, over all its element's atoms, and its marks are the means around their 10% and 90% points. Its count includes its share of the bonds, so a formally empty shell has one too.", "Energies are from the Fermi level, and states are counted down to −12 eV, or −17 for B 2p. A shell may have gaps between its marks, so its centre is a mean and needn't be a level. Weight in a distant band can pull a mark far out, and the centre too.", "Densities of states are of both spins, and are converged to about 5%, except beside narrow peaks and in dips. Those at the Fermi level are averaged over about 0.1 eV, so beside a steep edge they take in its tail.", "The rest of the states lies in shells that aren't named, such as most elements' outer s, or in no orbital, as between the atoms. Most metals' empty p shells aren't projected on, so their neighbours' counts and shares take in part of that weight.", "The empty d shell of Sr is projected on for the shares, and not for the counts.", "The d shell of Sr is wide enough to take in part of the neighbours' states, so its weight at the Fermi level can be too high.", "These states are calculated without spin–orbit coupling, which would split Pt 5d."], "values": {"filled_shells": {"Pt 5d": {"electrons_per_atom": 8.9, "centre_eV": -3.52, "lower_mark_eV": -6.5, "upper_mark_eV": -1.2}, "B 2p": {"electrons_per_atom": 2.6, "centre_eV": -4.81, "lower_mark_eV": -8.6, "upper_mark_eV": -0.8}}, "states_at_the_fermi_level_per_eV_per_atom": 0.27, "mean_states_per_eV_per_atom_in_ranges_from_the_fermi_level": {"−1.5 to 0 eV": 0.62, "−0.3 to 0 eV": 0.41, "0 to 0.3 eV": 0.23, "0 to 1.5 eV": 0.18}, "shares_at_the_fermi_level_percent": {"Pt 5d": 52, "B 2p": 35, "Sr 4d": 2, "the rest": 11}, "states_at_the_fermi_level_per_eV_per_atom_of_its_element": {"Sr 4d": 0.053, "Pt 5d": 0.25, "B 2p": 0.25}}, "structure": {"cell": {"a": 6.152, "c": 5.277}, "sites": [["Sr", "1a", 0, 0, 0], ["Pt", "6i", 0.4822, 0.5178, 0.2509], ["B", "2d", "1/3", "2/3", 0.573], ["B", "2d", "1/3", "2/3", 0.9248]], "relaxed_in": "r²SCAN", "starting_structure": "a calculated one from the Materials Project"}, "ground_state": {"method": "r²SCAN", "program": "our DFT code", "energy_above_hull_meV_per_atom": 35, "magnetic_order": "none"}, "notes_on_the_results": {"notes": ["Within 1.5 eV of the Fermi level the density of states, per eV and atom and averaged over about 0.1 eV, is highest (0.99) at the lower end of that range. Within 1.5 eV of the Fermi level it is lowest (0.15) at +0.90 eV."]}, "run_times": {"this_property": ["Our DFT code, r²SCAN single point with density of states, 2 runs (11 atoms, 7×7×7 k-mesh, 13×13×13 k-mesh for the density of states): 20 to 21 s each on 16 vCPUs (AMD EPYC).", "Of these, the runs added for the analysis of the shells (methods run: r²SCAN) used 5.3 vCPU-minutes.", "Of these, the runs added for the analysis of the Fermi level (methods run: r²SCAN) used 5.6 vCPU-minutes.", "A calculation may also rest on runs that weren't added for it."]}}